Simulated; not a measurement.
{"formula": "LiNb6Cl19", "space_group": "Pmma", "property": "point defect", "of": {"defect": "interstitial H"}, "method": {"name": "DD-RSH-CAM supercell at one k-point, with the atoms held where r²SCAN+rVV10 left them after a search in PBEsol, and corrected for its size", "program": "VASP 6.6.1, with our DFT code for the band gap and the permittivities, and pydefect 0.10.1 for the correction"}, "notes": ["Charges from +1 to −1 were calculated, in a supercell of 104 atoms whose images lie 9.3 Å apart. There, at one mean-value k-point, away from Γ, VASP relaxed twelve defect structures with PBEsol, and then, with r²SCAN+rVV10, the best at each charge that the defect held. A relaxation stops, often at its first step in the second functional, once it is predicted to gain under 4 meV more in the first or 8 meV in the second, and that gain is counted. One that runs out of steps may have up to 50 meV left. The size correction (after Kumagai and Oba) uses a static permittivity of 4.1 to 7.5 by axis.", "VASP then ran DD-RSH-CAM on three of the defect's structures and on the perfect cell, with the atoms held. Those are the states that were stable in r²SCAN or might become so, and the hybrid hasn't tested any other charge. The valence-band top is the perfect cell's highest level, moved by r²SCAN's step from its k-point to the true top, and the gap of 2.6 eV is DD-RSH-CAM's by our DFT code. DD-RSH-CAM's share of exact exchange falls from 100% at short range to 22% at long range, which is the inverse of the crystal's electronic permittivity, and is half way between at 0.4 Å. Where a band edge is made of d levels whose shell isn't full, DD-RSH-CAM's gap can be far too wide: by 1 to 3 eV in the monoxides from MnO to NiO (Liu et al., 2020, J. Phys.: Condens. Matter 32, 015502). In our tests it is 0.7 eV too wide in TiO₂, whose shell is empty, and in LiCoO₂, whose cobalt has no moment, it is 6.5 eV where HSE06 gives 4.2.", "The exact exchange is cut off at 8.3 Å, the radius of a sphere of the supercell's volume, but the nearest images lie only 9.3 Å apart. A bond's or an ion's electrons spread over an Å or two, so they partly exchange with their own copies, which lowers the valence band, and can put a level in DD-RSH-CAM too high in the gap by perhaps 0.2 eV.", "Only its likeliest places were calculated, so a lower one may have been missed."], "caution": "Some of these results are doubtful; see the notes after them.", "values": {"stable_charges": null, "transition_levels": null}, "structure": {"cell": {"a": 28.051, "b": 6.772, "c": 6.411}, "sites": [["Li", "2a", 0, 0, 0], ["Nb", "4j", 0.1893, 0.5, 0.2832], ["Nb", "8l", 0.1057, 0.2879, 0.1561], ["Cl", "2f", 0.25, 0.5, 0.5806], ["Cl", "4i", 0.0557, 0, 0.3099], ["Cl", "4i", 0.1534, 0, 0.0119], ["Cl", "4j", 0.0505, 0.5, 0.3373], ["Cl", "4j", 0.1547, 0.5, 0.9345], ["Cl", "4k", 0.25, 0.2619, 0.1356], ["Cl", "8l", 0.0552, 0.2539, 0.8573], ["Cl", "8l", 0.1507, 0.2456, 0.4795]], "relaxed_in": "r²SCAN+rVV10", "starting_structure": "a measured one from the Crystallography Open Database"}, "ground_state": {"method": "r²SCAN+rVV10", "program": "our DFT code", "energy_above_hull_meV_per_atom": 0, "magnetic_order": "none"}, "notes_on_the_results": {"notes": ["Its levels in DD-RSH-CAM aren't settled, since the exact exchange reaches too far for a supercell of this shape.", "Counting from the valence-band top, the study from r²SCAN+rVV10's energies, in HSE06's gap of 1.7 eV, has (+1/0) at 0.85 eV; (0/−1) at 1.53 eV. That puts (+1/0) 0.83 eV and (0/−1) 0.15 eV below HSE06's conduction-band bottom.", "These further numbers aren't settled. By DD-RSH-CAM's own states, at +1, 0 and −1, (+1/0) lies 1.03 eV below the conduction-band bottom.", "The remaining notes are on the crystal's structure and ground state.", "At its size, the gap in r²SCAN+rVV10 is typically 20 to 40% too narrow, by our tests, and can be under half the real one."], "on_the_method": {"known_error": "This sort of defect wasn't checked systematically, but donors' levels deeper than 0.1 eV were 0.4 eV from measured ones on average, and anion vacancies' 0.2 eV."}}, "run_times": {"this_property": ["Our DFT code, r²SCAN DFPT permittivity and Born charges with their ground state (52 atoms, 24 k-points, further k-points of its own for the field's response): 2.6 min on 16 vCPUs (Intel Xeon 6975P-C).", "Our DFT code, RPA@r²SCAN dielectric matrix at one q-point with its ground state (52 atoms, 2 k-points, 5,080 empty bands, 100 eV screening cutoff): 30 min on 16 vCPUs (Intel Xeon).", "Our DFT code, DD-RSH-CAM single point (52 atoms, 9 k-points): 6.4 min on 32 vCPUs (Intel Xeon).", "Our DFT code, DD-RSH-CAM's screened stand-in single point with band energies (52 atoms, 9 k-points, bands at 2 k-points): 11 min on 32 vCPUs (Intel Xeon).", "Our DFT code, r²SCAN single point, 2 runs (52 atoms): 12 s (12 k-points) and 36 s (32 k-points) on 16 vCPUs (AMD EPYC).", "Our DFT code, r²SCAN single point with band energies, 4 runs (52 atoms): from 22 s (25 k-points, bands at 4 k-points) to 43 s (24 k-points, bands at 62 k-points) on 16 vCPUs, summing to 2.3 min.", "Our DFT code, HSE06 single point with band energies (52 atoms, 9 k-points, bands at 2 k-points): 10 min on 32 vCPUs (Intel Xeon).", "Our DFT code, r²SCAN DFPT Γ-point phonons, permittivity and Born charges with their ground state (52 atoms, 24 k-points, further k-points of its own for the field's response): 15 min on 16 vCPUs (Intel Xeon).", "pydefect, finite-size charge corrections, 14 runs: 2 to 4 s each on 4 vCPUs (AMD EPYC), summing to 44 s.", "Its runs, timed or not, include those on the perfect crystal, and the semilocal search for the defect's structures."]}}